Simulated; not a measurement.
{"formula": "Sc4O5", "space_group": "I4/m", "property": "plasma frequency and Fermi velocity", "method": {"name": "r²SCAN", "program": "The DFT code and BoltzTraP2 26.3.1", "known_error": "In our tests on 28 metals, its plasma frequencies missed the measured ones by 13% in the median and were mostly too high, most of all in the magnets Fe and FeSn, at 1.7 and 2.6 times the measured."}, "notes": ["BoltzTraP2 interpolated the bands from 282 irreducible k-points. The sums over the Fermi surface are at 300 K, without spin–orbit coupling. The plasma frequency is Drude's, unscreened. All electrons are taken to have one mean free path λ, which isn't calculated. Correlations that make electrons heavier are left out."], "values": {"plasma_frequency_eV": 4.22, "rms_fermi_velocity_1e5_m_per_s": 4.92, "resistivity_times_mean_free_path_1e-16_ohm_m2": 14.2, "lowest_plasma_frequency_eV": 3.59, "highest_plasma_frequency_eV": 5.26, "resistivity_times_mean_free_path_along_best_axis_1e-16_ohm_m2": 9.55, "resistivity_times_mean_free_path_along_worst_axis_1e-16_ohm_m2": 18.7}, "structure": {"cell": {"a": 6.948, "c": 4.333}, "sites": [["Sc", "8h", 0.1057, 0.2914, 0], ["O", "2a", 0, 0, 0], ["O", "8h", 0.1848, 0.6022, 0]], "relaxed_in": "r²SCAN", "starting_structure": "a calculated one from the Alexandria database"}, "ground_state": {"method": "r²SCAN", "program": "dft", "energy_above_hull_meV_per_atom": 89, "magnetic_order": "none"}, "notes_on_the_results": {"notes": ["The plasma frequency is 3.59 eV in the ab plane and 5.26 along c, with a root mean square of 4.22. On their own k-mesh, these sums have 0.33 states per eV and atom at the Fermi level.", "The resistivity times λ is 18.7 × 10⁻¹⁶ Ω m² in the ab plane and 9.55 along c, with a harmonic mean of 14.2."]}, "run_times": {"this_property": ["r²SCAN single point with band energies (9 atoms, 384 k-points, bands at 112 k-points): 13 s on 4 vCPUs (AMD EPYC).", "r²SCAN single point with band energies, 2 runs (9 atoms, 384 k-points): 8 s (bands at 320 k-points) and 9 s (bands at 282 k-points) on 16 vCPUs (AMD EPYC).", "BoltzTraP2, band interpolation and Boltzmann transport, 2 runs (9 atoms, 3 bands): 3 s (282 irreducible k-points) and 5 s (112 irreducible k-points) on 4 vCPUs (Intel Xeon).", "Together these used 5.9 vCPU-minutes."]}}